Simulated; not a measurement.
{"formula": "Na2GaCrF8", "space_group": "Cmmm", "property": "magnetocrystalline anisotropy and orbital moments", "method": {"name": "r²SCAN with spin–orbit coupling, in the projected form, by second variation", "program": "dft", "known_error": "On insulators with first-row d³ or high-spin d⁵ ions in our tests, it missed the measured anisotropy by up to 0.35 meV per magnetic atom. On eight of those in the DFT code, second variation missed by up to 0.13 meV, which was half of that crystal's measured value, and gave the wrong sign for one with a tiny anisotropy. r²SCAN has no unique form for spins that can tilt. On 60 random magnets with small cells, in the DFT code but with older PAW data and coarser k-meshes, the spin–orbit part in its multicollinear form, which we trust less, differed from the projected form's by a median of 21%, and had the other sign for 6. In the projected form, second variation came within 10% of self-consistent runs for 56 of the 58 of those that had both."}, "notes": ["These values belong to the calculated collinear order, which may well not be the real one, and another order would have others.", "The anisotropy is for 0 K, and includes the dipolar energy. We haven't tested the orbital moments against measurements.", "An element's sites are numbered as they come in the structure.", "The remaining notes are on the crystal's structure and ground state.", "In our tests on five chlorides and bromides, the gap in r²SCAN with a U was up to 1.5 eV too narrow. We have tested no fluoride, whose gap may be several eV too narrow.", "r²SCAN+U can choose the wrong magnetic order, or give one to a crystal that really has none."], "caution": "Some of these results are doubtful; see the notes after them.", "values": {"anisotropy_constant_MJ_per_m3": 0.051, "anisotropy_energy_meV_per_magnetic_atom": 0.048, "easy_axis": "b", "hard_axis": "c", "direction_is_clear_of_the_known_error": false, "spin_magnetisation_T": 0.23, "orbital_moments_μB": {"spins along b": {"Cr": -0.026}, "spins along a": {"Cr": -0.028}}}, "structure": {"cell": {"a": 6.852, "b": 7.132, "c": 6.123}, "sites": [["Na", "4k", 0, 0, 0.2495], ["Ga", "2b", 0.5, 0, 0], ["Cr", "2c", 0.5, 0, 0.5], ["F", "4g", 0.2348, 0, 0], ["F", "4h", 0.2279, 0, 0.5], ["F", "8n", 0, 0.3267, 0.2503]], "relaxed_in": "r²SCAN+U (U = 1 eV on Cr)", "starting_structure": "a calculated one from the Alexandria database"}, "ground_state": {"method": "r²SCAN+U", "program": "dft", "energy_above_hull_meV_per_atom": 34, "magnetic_order": "ferromagnetic", "kind_of_order_is_decided_in_this_method": false}, "notes_on_the_results": {"notes": ["Spin–orbit coupling is added to the collinear state by second variation. In r²SCAN the spin moments within atomic spheres are Cr 2.35, F2 0.03 μB. This calculation leaves out the U, so its moments and gap differ from the ground state's. Without spin–orbit coupling, and on a rough k-mesh, the gap is about 3.0 eV.", "The easiest direction comes out as b. Spins along a cost 0.048 meV per magnetic atom more, and along c, the hardest, 0.102. The barrier between the first two is K = 0.051 MJ/m³. K is less than semilocal functionals usually miss by in an insulator, so which direction is easier isn't settled.", "In meV per magnetic atom, the energy along a less that along b is made of +0.053 from spin–orbit coupling in second variation and −0.005 from the dipolar fields between the atoms (without a sample's shape). Half the change in each element's spin–orbit energy is Na +0.000, Ga −0.001, Cr +0.045, F +0.008. That splits what two elements cause together equally between them, and would add up to the first part if second order were exact.", "Orbital moments are means over a site's atoms, projected on orthogonalised (Löwdin) atomic orbitals, in second variation, and positive where parallel to the atom's spin.", "The anisotropy field 2|K|/M would be 0.55 T and the hardness 1.09, but no field, magnetic hardness or energy product is given as a value, since K's sign isn't settled.", "The dipolar part is summed over the spin density of the run without spin–orbit coupling. It leaves out each atom's field on itself, taking an atom to be all the points that lie nearest to it. With touching spheres as the atoms, it would be +0.005 meV per magnetic atom, in place of −0.005.", "In its projected form, r²SCAN sees the spin density only along the direction that is being tested, so a tilt of the spins away from that direction has no exchange field.", "The finest k-mesh has 512 points, with a smearing of 0.05 eV. The directions are compared by their free energies at that smearing. The PAW data and the cutoff, of 627 eV, are the defaults of the DFT code.", "The remaining notes are on the crystal's structure and ground state.", "The magnetic order is undecided, since the lowest states are too close to rank with confidence.", "The gap depends on the order: in r²SCAN+U and on the same k-points, another state, with opposed spins and no net moment, has a gap that is 0.11 eV wider."]}, "run_times": {"this_property": ["r²SCAN single point (12 atoms, 64 k-points, spin-polarised): 12 s on 4 vCPUs (Intel Xeon).", "NumPy and SciPy, dipolar sum over the spin density: 6 s on 4 vCPUs (Intel Xeon).", "r²SCAN single point with force-theorem magnetic anisotropy, continued from the converged state, 2 runs (12 atoms, 64 k-points, spin-polarised): 28 s and 74 s (512-point k-mesh for the non-self-consistent bands) on 4 vCPUs (Intel Xeon).", "Together these used 8.0 vCPU-minutes."]}}